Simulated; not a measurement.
{"formula": "Mg6Ag2In", "space_group": "Immm", "property": "relaxed structure and formation energy", "method": {"name": "r²SCAN", "program": "dft", "known_error": "On alloys and other crystals with few anions or none in our tests, it missed measured formation enthalpies by 0.05 eV per atom and volumes by 1.5% on average. Its competing phases and elements may have used any of our builds. Put on one zero, their energies agreed within 0.13 meV per atom in nine of ten, but about one magnetic run in fifty ended in another state."}, "notes": ["A learned potential took the relaxation's first steps, and DFT finished it. No distortion of lower symmetry was looked for, except any that an order of spins or orbitals brings, so the crystal may be unstable against one.", "The hull is built from a list of measured and predicted phases of these elements, in the same method. Most of those were relaxed by a learned potential and then loosely by DFT, which in a few left the potential's cell as it was.", "In our tests the cohesive energies of 22 transition metals missed by 0.4 eV per atom on average, and a compound carries its elements' errors in proportion.", "The states at the Fermi level are averaged over about 0.1 eV.", "A label such as Mg1 counts that element's sites, in the structure's order.", "The formation energy is relative to hcp Mg, fcc Ag and tetragonal In.", "Our list of phases has no other structure of this formula, so none was compared."], "structure": {"cell": {"a": 8.543, "b": 9.031, "c": 10.016}, "sites": [["Mg", "8l", 0, 0.2054, 0.1655], ["Mg", "8m", 0.302, 0, 0.25], ["Mg", "8n", 0.3117, 0.2905, 0], ["Ag", "4e", 0.1671, 0, 0], ["Ag", "4i", 0, 0, 0.3624], ["In", "2b", 0, 0.5, 0.5], ["In", "2d", 0.5, 0, 0.5]], "relaxed_in": "r²SCAN", "before_relaxation": {"source": "a calculated one from the Alexandria database", "space_group": "Immm", "cell": {"a": 8.635, "b": 9.113, "c": 10.047}, "sites": [["Mg", "8l", 0, 0.2081, 0.1656], ["Mg", "8m", 0.3016, 0, 0.2515], ["Mg", "8n", 0.312, 0.2909, 0], ["Ag", "4e", 0.1668, 0, 0], ["Ag", "4i", 0, 0, 0.3609], ["In", "2b", 0, 0.5, 0.5], ["In", "2d", 0.5, 0, 0.5]]}}, "values": {"formation_energy_eV_per_atom": -0.111, "energy_above_hull_meV_per_atom": 41, "cohesive_energy_eV_per_atom": 2.16, "band_gap_eV": 0.0, "states_at_fermi_level_per_eV_per_atom": 0.31, "unenhanced_sommerfeld_coefficient_mJ_per_K2_per_mol_of_atoms": 0.74, "density_g_per_cm3": 4.09, "volume_Å3_per_atom": 21.47, "magnetic_order": "none", "dimensions_of_bonding": 3, "is_polar": false, "nearest_neighbours_Å": {"Mg–Ag": 2.71, "Ag–In": 2.84, "Mg–In": 3.02}, "neighbours": {"Mg1": "3 Ag (1 at 2.71 and 2 at 2.87 Å), 1 In at 3.13 Å and 7 Mg at 3.23 to 3.32 Å", "Mg2": "2 Ag at 2.76 and 2.82 Å, 2 In at 3.02 Å and 9 Mg at 3.26 to 3.63 Å", "Mg3": "3 Ag (2 at 2.84 and 1 at 2.90 Å), 2 In at 3.08 and 3.27 Å and 10 Mg at 3.22 to 3.78 Å", "Ag1": "8 Mg (2 at 2.76, 4 at 2.87 and 2 at 2.90 Å), 1 In at 2.84 Å and 1 Ag at 2.85 Å", "Ag2": "8 Mg (2 at 2.71, 2 at 2.82 and 4 at 2.84 Å) and 1 Ag at 2.76 Å", "In1": "2 Ag at 2.84 Å and 8 Mg (4 at 3.02 and 4 at 3.08 Å)", "In2": "12 Mg (4 at 3.02, 4 at 3.13 and 4 at 3.27 Å) [icosahedron]"}, "lowest_mixture_of_other_formulas": [{"formula": "Mg2Ag", "space_group": "Fd-3m", "share_of_atoms": 0.5, "formation_energy_eV_per_atom": -0.16, "structure_is_from": "Alexandria"}, {"formula": "Mg6AgIn2", "space_group": "P-62m", "share_of_atoms": 0.5, "formation_energy_eV_per_atom": -0.145, "structure_is_from": "Alexandria"}], "energy_above_that_mixture_meV_per_atom": 41}, "notes_on_the_results": {"notes": ["No moments survive from a start with parallel spins."]}, "run_times": {"relaxation_and_ground_state": ["The learned potential PET-MAD, first guess at the structure, which DFT may not use (18 atoms): 13 s on 4 vCPUs (AMD EPYC).", "r²SCAN single point, 2 runs (18 atoms): 20 s (96 k-points, light settings) and 30 s (3×3×3 k-mesh, spin-polarised) on 4 vCPUs (Intel Xeon).", "r²SCAN single point, 2 runs (18 atoms): 13 s (256 k-points) and 13 s (96 k-points, spin-polarised, light settings) on 16 vCPUs.", "r²SCAN relaxation, 2 runs (18 atoms, 5 steps): 17 s (256 k-points) and 23 s (96 k-points) on 16 vCPUs.", "r²SCAN single point with band energies (18 atoms, 5×5×5 k-mesh, bands at 102 k-points): 12 s on 16 vCPUs (AMD EPYC).", "Together these used 25 vCPU-minutes."]}}